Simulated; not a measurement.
{"formula": "Ru2AgZn9", "space_group": "P4/mmm", "property": "optical response and colour of a metal", "method": {"name": "r²SCAN", "program": "dft", "known_error": "In our tests on 21 metals, its reflectance near 633 nm missed the measured one by 4 percentage points in the median, but by 19 to 28 in copper, TiN and AuAl₂, and in an earlier test by 38 in VN."}, "notes": ["The spectrum is that of independent particles, without local fields or spin–orbit coupling. The free electrons' damping isn't calculated, but taken as 0.1 eV. The transitions between bands are smeared by 0.1 eV, and their lifetimes, which would smooth peaks and dips, are left out.", "A reflectance is a flat surface's at normal incidence, and the colour is that of its mirror reflection in daylight. They and ε are means over polarisations. The film is free-standing and has that mean ε, and the sunlight is AM1.5G. The sphere is far smaller than the wavelength, and a value for a range is a mean over photon energy.", "The lowest plasmon is taken as the first energy at which ε₁ rises through zero with an ε₂ under 2, or under 5 if that zero is sharp. The strongest peak of energy loss can lie far higher. Over 8 eV ε₁ often grazes zero, so the plasmon can be many eV wide, and another zero could have counted. Its energy hasn't been tested against measurement."], "values": {"unscreened_plasma_energy_of_free_electrons_eV": 4.24, "least_unscreened_plasma_energy_over_polarisations_eV": 3.38, "polarisation_of_plasmon_and_onset": "across c", "lowest_plasmon_eV": 14.43, "interband_onset_eV": null, "reflectance_percent": {"450 nm": 50, "550 nm": 58, "633 nm": 62, "650 nm": 62}, "permittivity_at_633_nm": {"ε1": -6.1, "ε2": 25}, "interband_ε2": {"0.5 eV": 39, "0.75 eV": 32, "1 eV": 32, "1.25 eV": 34, "1.5 eV": 29, "2 eV": 24, "3 eV": 15, "5 eV": 6.9}, "plasmonic_quality_−ε1/ε2_at_633_nm": 0.24, "colour_CIELAB": {"L*": 80, "a*": 1, "b*": 8, "C*": 8}, "sunlight_absorbed_by_an_opaque_piece_percent": 40, "daylight_through_a_10_nm_film_percent": 23, "width_of_hyperbolic_range_eV": 0.0, "absorption_of_a_small_sphere_in_water_um2_per_um3": {"400 to 700 nm": 15, "700 to 1350 nm": 4.6}, "mean_interband_ε2_from_800_to_2500_nm": 32}, "structure": {"cell": {"a": 3.785, "c": 11.627}, "sites": [["Ru", "2g", 0, 0, 0.3458], ["Ag", "1a", 0, 0, 0], ["Zn", "1c", 0.5, 0.5, 0], ["Zn", "2e", 0, 0.5, 0.5], ["Zn", "2h", 0.5, 0.5, 0.3344], ["Zn", "4i", 0, 0.5, 0.178]], "relaxed_in": "r²SCAN", "starting_structure": "a calculated one from the Alexandria database"}, "ground_state": {"method": "r²SCAN", "program": "dft", "energy_above_hull_meV_per_atom": 41, "magnetic_order": "none"}, "notes_on_the_results": {"notes": ["The free electrons' plasma energy is 4.24 eV (4.6 across c and 3.4 along c). The plasmon is given for light polarised across c, where the crystal conducts best. That polarisation's ε₁ first rises through zero at 1.56 eV, but with an ε₂ of 24 that is too damped to count as a plasmon. The lowest zero that is sharp, or has little loss, is the plasmon at 14.43 eV.", "For light polarised across c, the ε₂ of the transitions between bands is already over 1 at 0.3 eV, the lowest energy that is looked at, so no onset is given. A clear window, in which it stays under 1 just above the plasmon, is looked for only where the plasmon lies under 5 eV.", "At 633 nm, depending on the polarisation, it reflects 59% across c and 66% along c, a contrast of 7 points.", "The absorption of a small sphere of it in water has no strong, clear peak between 0.5 and 5 eV, but rises to 73 μm² per μm³ by 5 eV. The sphere's plasmon needs ε₁ near −3.5 and a small ε₂.", "From 0.56 eV to 1.55 eV, ε₁ is negative for one polarisation and positive for another, and that is the widest of several such stretches. But to count as hyperbolic it has to be larger in size than ε₂ in both, and no such range is 0.05 eV wide. Within that stretch it comes nearest at 0.70 eV, where ε is −33 + 33i across c and 18 + 43i along c."]}, "run_times": {"this_property": ["r²SCAN single point with independent-particle optics (12 atoms, 384 k-points, 192-point k-mesh for the optics, 144 bands, k·p interpolation between the k-points): 90 s on 4 vCPUs (AMD EPYC)."]}}